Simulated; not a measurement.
{"formula": "TlInP2Se6", "space_group": "P-1", "property": "the band gap in LAK, TASK, mTASK or HLE17, semilocal stand-ins for a hybrid", "method": {"name": "a meta-GGA made for gaps, starting from the crystal as relaxed in r²SCAN+rVV10", "program": "VASP 6.6.1", "settings": {"functional": "mTASK"}, "run_in": "mTASK", "in_general": "Each meta-GGA is self-consistent on the ground state's structure and magnetic order, without spin–orbit coupling. Against measured gaps, our mean signed errors for s–p semiconductors and for insulators over 4.5 eV were: TASK +0.1 and −0.5 eV, mTASK +0.4 and +0.5, LAK −0.2 and −2.4, HLE17 −0.3 and −1.7, and r²SCAN −0.6 and −2.5. All were low for oxides with empty d shells, and TASK averaged −0.7 in oxides and fluorides. VASP gives the levels, and our own scripts find the band edges. Any check in GPAW calls Libxc through a wrapper of our own for LAK and HLE17, and makes some of its PAW files afresh.", "caveats": ["With Tl, Pb or Bi, mTASK's gaps lay 1.0 eV over the measured ones on average in our six tests, partly for want of spin–orbit coupling."]}, "notes": ["With Tl, Pb or Bi, mTASK's gaps lay 1.0 eV over the measured ones on average in our six tests, partly for want of spin–orbit coupling."], "structure": {"cell": {"a": 6.47, "b": 7.585, "c": 12.169, "alpha": 100.61, "beta": 93.65, "gamma": 113.3}, "sites": [["Tl", "2i", 0.185, 0.3244, 0.0385], ["In", "2i", 0.293, 0.0689, 0.5919], ["P", "2i", 0.0689, 0.6562, 0.2958], ["P", "2i", 0.1996, 0.9485, 0.2458], ["Se", "2i", 0.0545, 0.2848, 0.5383], ["Se", "2i", 0.0944, 0.9788, 0.7758], ["Se", "2i", 0.2003, 0.5556, 0.8321], ["Se", "2i", 0.3292, 0.9146, 0.0897], ["Se", "2i", 0.3585, 0.5775, 0.3152], ["Se", "2i", 0.4685, 0.1587, 0.3898]], "relaxed_in": "r²SCAN+rVV10", "starting_structure": "a measured one from the Crystallography Open Database"}, "values": {"band_gap_in_mTASK_in_eV": 2.59, "excess_of_the_least_direct_gap_over_the_band_gap_in_mTASK_in_eV": 0.06}, "notes_on_the_results": {"notes": ["Band gap in mTASK, by VASP, on the structure that r²SCAN+rVV10 gave: 2.59 eV, indirect, from the zone-boundary point k = (0, 0.5, 0) to a point near k = (−0.48, 0.35, 0.31). The least direct gap is 2.65 eV, at a point near k = (−0.45, 0.37, 0.39). Here k is in the reciprocal axes of the conventional cell.", "Band gap in r²SCAN+rVV10 itself, by our DFT code in the ground state: 1.77 eV, indirect, from a point near k = (0.43, −0.39, 0.52) to a point near k = (0, −0.09, 0.4)."]}, "run_times": {"this_calculation": ["VASP, mTASK ground state and band-edge search (20 atoms, 18 k-points): 44 min on 16 vCPUs (Intel Xeon)."]}}